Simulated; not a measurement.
{"material": "amorphous In₅₀Zn₅₀ oxide", "family": "amorphous oxide semiconductors", "design": {"base": "In", "second": "Zn", "second_percent": 50, "third": null, "third_percent": 0, "fourth": null, "fourth_percent": 0}, "nominal_atomic_percent": {"In": 22.22, "O": 55.56, "Zn": 22.22}, "method": "One cell of this glass, which learned potentials quenched from the melt and DFT then relaxed. One cell's values scatter about the glass's. Springs kept the hot anions from pairing. So fast a quench leaves more disorder than a real glass has, and the composition may really crystallise or unmix. VASP then calculated the cells in r²SCAN+rVV10 at one k-point, without spin. A cell counts as relaxed if no force is over 0.15 eV/Å. A learned potential proposes how the ions follow a strain or a field, and directions in which it slides are pinned. That can leave one cell's modulus a fifth too high. The moduli are Voigt's averages, an upper bound. Neighbours are counted within 1.32 times the cation's usual distance to its three nearest anions, and their means are over the cations. The mean bond length averages each kind of bond's median. The formation energy is from the elements' crystals and molecules, whose runs had their own cutoff and k-meshes, with no correction. The electrons' responses are plain r²SCAN's. The spectrum is of independent electrons on a finer mesh, with the empty bands raised by HSE06's shift. Tauc's line is fitted where α is 30,000 to 200,000 per cm, and no gap is given where it ends well below the cells' lowest transitions. The index is at 633 nm, from ε∞ in a finite field, with that spectrum's dispersion.", "check_against_measurements": {"summary": "Against measurements on dense films and bulk glasses of oxides and oxynitrides, this method's mean error, and its root-mean-square error in a change, were: density 1% low and 5% (45 cases); Young's modulus 18% low and 21% (29 cases); index 1% high and 3% (34 cases); dielectric constant κ 3% low and 37% (76 cases); Tauc gap 13% low and 23% (31 cases, and 1 with no value). Over amorphous materials of all sorts, they were 1% high and 2% for 50 bond lengths, and 1% high and 13% for 53 coordination numbers. No formation energy or thermal conductivity was compared.", "properties": {"density": {"bar": "met", "least_change_taken_as_resolved": "12%"}, "Young's modulus": {"bar": "missed, with an error in a change of 21% (23% among films), against a bar of 11% and 64% for predicting no change", "least_change_taken_as_resolved": "26%"}, "refractive index": {"bar": "missed, with an error in a change of 4.1% among films, against a bar of 3.5% and 19% for predicting no change", "least_change_taken_as_resolved": "7%"}, "dielectric constant κ": {"bar": "missed, with an error in a change of 37% (45% among films), against a bar of 15% and 90% for predicting no change", "least_change_taken_as_resolved": "57%"}, "mean bond length": {"bar": "missed, with an error in a change of 2.7% among films, against a bar of 2% and 22% for predicting no change", "least_change_taken_as_resolved": "4%"}, "mean coordination number": {"bar": "missed, with an error in a change of 13% (15% among films), against a bar of 10% and 69% for predicting no change", "least_change_taken_as_resolved": "17%"}}}, "atoms_in_the_cell": {"In": 22, "O": 55, "Zn": 22}, "density_g_per_cm3": 6.439, "youngs_modulus_gpa": 107.0, "mean_coordination": 4.864, "mean_bond_length_angstrom": 2.076, "formation_energy_ev_per_atom": -1.679, "bulk_modulus_gpa": 121.642, "shear_modulus_gpa": 39.53, "failures": [], "structure_from_the_learned_potential": {"cubic_cell_side_angstrom": 10.783, "positions_angstrom": {"In": [[0.541, 10.716, 6.669], [3.603, 0.929, 8.421], [5.046, 0.344, 5.361], [9.902, 7.383, 6.864], [7.567, 0.334, 2.924], [4.374, 6.187, 4.759], [5.5, 4.044, 7.234], [4.82, 9.028, 2.682], [8.331, 1.738, 5.988], [10.208, 2.386, 3.156], [0.857, 8.373, 9.468], [6.033, 9.171, 10.283], [9.594, 5.538, 2.109], [2.083, 4.213, 2.138], [10.031, 8.355, 3.88], [2.153, 7.404, 1.892], [2.214, 0.117, 3.539], [3.964, 6.538, 10.054], [8.868, 4.05, 7.926], [7.696, 5.042, 4.76], [7.751, 9.75, 7.229], [10.533, 10.399, 1.072]], "O": [[9.203, 5.509, 6.414], [6.046, 9.577, 4.333], [3.817, 10.251, 6.891], [3.821, 3.18, 2.293], [7.036, 5.051, 8.547], [0.342, 6.968, 5.113], [5.555, 7.121, 3.251], [3.157, 5.839, 3.029], [8.341, 2.439, 9.188], [8.33, 4.604, 0.705], [6.054, 1.468, 3.843], [0.096, 7.182, 2.222], [8.644, 8.644, 5.529], [3.317, 7.236, 6.174], [5.335, 7.776, 8.773], [8.336, 6.927, 3.324], [5.126, 2.342, 8.37], [5.871, 2.366, 0.341], [10.471, 1.266, 10.546], [5.194, 5.172, 0.268], [6.423, 4.393, 3.117], [0.586, 8.788, 7.44], [1.679, 4.486, 6.459], [10.398, 6.666, 9.381], [0.11, 3.753, 9.15], [3.195, 1.36, 4.91], [3.038, 2.184, 10.271], [7.286, 10.512, 9.271], [9.106, 9.567, 2.396], [3.724, 0.042, 2.025], [4.075, 8.074, 0.821], [8.543, 1.941, 1.778], [7.318, 7.45, 0.131], [7.245, 3.524, 6.196], [10.021, 2.935, 6.432], [1.575, 1.282, 7.882], [2.57, 7.41, 8.756], [6.31, 6.371, 5.811], [4.388, 4.128, 5.374], [9.097, 0.983, 4.279], [9.399, 0.295, 7.308], [0.809, 9.851, 4.817], [4.33, 10.348, 9.794], [6.694, 0.579, 6.604], [9.401, 4.305, 3.797], [4.025, 4.949, 8.496], [9.864, 9.463, 10.057], [0.752, 0.931, 2.356], [1.452, 9.126, 0.59], [2.212, 5.766, 0.424], [6.506, 9.717, 1.548], [8.175, 7.909, 8.051], [0.162, 4.033, 1.245], [2.807, 8.737, 3.481], [1.144, 3.501, 3.929]], "Zn": [[7.022, 5.527, 10.435], [4.256, 1.672, 1.172], [5.074, 3.078, 3.779], [4.497, 3.545, 10.033], [3.882, 8.524, 7.658], [6.606, 1.582, 9.47], [6.989, 7.902, 4.645], [0.598, 5.235, 10.269], [6.634, 6.77, 7.713], [2.598, 5.834, 7.443], [7.724, 8.143, 1.888], [0.861, 3.063, 7.457], [7.058, 3.248, 1.638], [5.094, 5.542, 2.137], [1.193, 2.234, 10.008], [9.208, 0.51, 9.26], [0.05, 4.804, 5.242], [1.907, 8.151, 5.21], [3.167, 9.892, 0.386], [9.344, 2.915, 0.107], [2.607, 3.206, 5.181], [8.878, 7.799, 9.885]]}}, "structure_relaxed_by_dft": {"cubic_cell_side_angstrom": 10.77, "positions_angstrom": {"In": [[0.526, 10.719, 6.649], [3.598, 0.938, 8.415], [5.036, 0.35, 5.37], [9.893, 7.365, 6.884], [7.569, 0.343, 2.9], [4.371, 6.178, 4.75], [5.5, 4.05, 7.22], [4.811, 9.015, 2.692], [8.32, 1.732, 5.981], [10.199, 2.39, 3.149], [0.855, 8.367, 9.452], [6.028, 9.166, 10.279], [9.584, 5.537, 2.101], [2.086, 4.203, 2.121], [10.018, 8.344, 3.89], [2.156, 7.395, 1.885], [2.206, 0.112, 3.535], [3.961, 6.533, 10.038], [8.864, 4.048, 7.909], [7.694, 5.038, 4.752], [7.729, 9.738, 7.221], [10.513, 10.382, 1.072]], "O": [[9.181, 5.504, 6.405], [5.998, 9.547, 4.368], [3.808, 10.245, 6.896], [3.837, 3.192, 2.275], [7.036, 5.039, 8.536], [0.342, 6.953, 5.128], [5.556, 7.109, 3.239], [3.151, 5.831, 3.023], [8.329, 2.441, 9.16], [8.331, 4.606, 0.699], [6.066, 1.457, 3.849], [0.104, 7.174, 2.231], [8.635, 8.636, 5.532], [3.326, 7.229, 6.166], [5.329, 7.779, 8.771], [8.335, 6.907, 3.334], [5.117, 2.347, 8.345], [5.868, 2.357, 0.336], [10.463, 1.254, 10.535], [5.187, 5.17, 0.264], [6.423, 4.389, 3.116], [0.589, 8.797, 7.429], [1.671, 4.478, 6.458], [10.377, 6.654, 9.308], [0.089, 3.749, 9.135], [3.197, 1.355, 4.904], [3.038, 2.194, 10.26], [7.282, 10.496, 9.261], [9.093, 9.553, 2.4], [3.726, 0.042, 2.035], [4.076, 8.068, 0.814], [8.537, 1.94, 1.767], [7.302, 7.44, 0.144], [7.238, 3.521, 6.186], [10.015, 2.922, 6.407], [1.567, 1.272, 7.893], [2.56, 7.404, 8.749], [6.289, 6.345, 5.814], [4.384, 4.118, 5.366], [9.088, 0.979, 4.267], [9.376, 0.29, 7.296], [0.798, 9.837, 4.805], [4.347, 10.373, 9.804], [6.674, 0.586, 6.607], [9.393, 4.298, 3.785], [4.031, 4.956, 8.482], [9.852, 9.436, 10.054], [0.746, 0.925, 2.356], [1.45, 9.112, 0.594], [2.212, 5.756, 0.415], [6.496, 9.715, 1.558], [8.157, 7.904, 8.045], [0.165, 4.023, 1.24], [2.8, 8.722, 3.479], [1.154, 3.486, 3.911]], "Zn": [[7.016, 5.521, 10.418], [4.256, 1.662, 1.167], [5.074, 3.065, 3.777], [4.5, 3.55, 10.022], [3.877, 8.51, 7.639], [6.596, 1.578, 9.446], [6.975, 7.891, 4.658], [0.602, 5.229, 10.237], [6.622, 6.765, 7.71], [2.587, 5.831, 7.432], [7.7, 8.127, 1.906], [0.857, 3.05, 7.452], [7.046, 3.253, 1.625], [5.091, 5.522, 2.132], [1.192, 2.226, 10.0], [9.198, 0.511, 9.249], [0.051, 4.799, 5.231], [1.905, 8.144, 5.219], [3.162, 9.889, 0.384], [9.337, 2.915, 0.091], [2.607, 3.209, 5.171], [8.855, 7.782, 9.874]]}}, "run_times": ["melt and quench on the learned potential PET-MAD-S 1.6 (with VASP's single points, to correct its pressure), 6 runs (99 atoms): 1,828 to 5,951 s each on 16 vCPUs (AMD EPYC, Intel Xeon).", "r²SCAN+rVV10 relaxation in VASP, 6 runs (99 atoms): 736 to 3,564 s each on 16 vCPUs (AMD EPYC, Intel Xeon).", "r²SCAN response to a field in VASP, 4 runs (99 atoms): 2,212 to 4,631 s each on 16 vCPUs (AMD EPYC, Intel Xeon).", "r²SCAN response to a field in VASP (again, by damped steps, as the Born charges had missed their sum rule) (99 atoms): 7,559 s on 16 vCPUs (AMD EPYC).", "r²SCAN+rVV10 force constants in VASP, 4 runs (99 atoms): 1,442 to 2,506 s each on 16 vCPUs (AMD EPYC, Intel Xeon).", "r²SCAN+rVV10 elastic constants in VASP, 5 runs (99 atoms): 2,364 to 4,669 s each on 16 vCPUs (AMD EPYC).", "HSE06 levels in VASP, 4 runs (99 atoms): 217 to 400 s each on 16 vCPUs (AMD EPYC, Intel Xeon).", "r²SCAN optical spectrum in VASP, 4 runs (99 atoms): 1,477 to 2,741 s each on 16 vCPUs (AMD EPYC, Intel Xeon).", "r²SCAN+rVV10 elastic constants in VASP, with no result: 3,139 s on 16 vCPUs (AMD EPYC)."]}